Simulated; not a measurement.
{"formula": "Ag3PO4", "space_group": "I-42m", "property": "refractive index and optical absorption", "method": {"name": "r²SCAN by independent particles, moved to HSE06's gap, without excitons, local fields, phonons or spin–orbit coupling", "program": "dft", "known_error": "In our tests on 54 crystals with direct gaps over 1.2 eV, it missed the refractive index measured below the gap by 3% on average, while Abbe numbers were about a quarter too high, and absorption near the edge was often only half the measured."}, "notes": ["The onsets share the error of HSE06's gap. In our tests on 80 compounds of Cu or Ag, HSE06 missed the measured gap by 0.35 eV on average, and was usually too narrow.", "The remaining notes are on the crystal's structure and ground state.", "r²SCAN puts Cu's and Ag's filled d levels too high, so such a compound's gap is typically 0.8 to 1.5 eV too narrow, and can close."], "caution": "Some of these results are doubtful; see the notes after them.", "structure": {"cell": {"a": 4.874, "c": 9.634}, "sites": [["Ag", "2a", 0, 0, 0], ["Ag", "4d", 0, 0.5, 0.25], ["P", "2b", 0, 0, 0.5], ["O", "8i", 0.1831, 0.1831, 0.4074]], "relaxed_in": "r²SCAN", "starting_structure": "a calculated one from the Open Quantum Materials Database"}, "values": {"refractive_index_at_long_wavelengths": 1.91, "electronic_permittivity": 3.65, "refractive_index_at_589_nm": 1.99, "refractive_index_at_589_nm_by_polarisation": {"across c": 1.99, "along c": 1.98}, "birefringence_at_long_wavelengths": 0.004, "birefringence_at_589_nm": 0.012, "abbe_number": null, "onset_of_direct_absorption_at_1_per_μm_eV": 2.39, "onset_above_band_gap_eV": 0.72, "onset_of_direct_absorption_at_10_per_μm_eV": 5.12, "direct_absorption_at_589_nm_per_μm": 0, "efficiency_of_an_ideal_solar_cell_0.5_μm_thick_by_direct_absorption_percent": 8.9}, "measured": ["Measured on Ag3PO4 (cubic H2_1, P-43n): refractive index 1.975 (at 589 nm).", "Measured on Ag3PO4 (cubic, H2_1 type): refractive index 1.975 (at 589 nm).", "Measured on Ag3PO4 (P-43n): refractive index 1.975 (powder, at 589 nm, grain immersion in index oils)."], "ground_state": {"method": "r²SCAN", "program": "dft", "energy_above_hull_meV_per_atom": 35, "magnetic_order": "none"}, "notes_on_the_results": {"notes": ["Every transition is moved up by 1.26 eV, which makes the least direct gap 2.36 eV, as in HSE06. The band gap in HSE06 is 1.67 eV, and without phonons nothing is absorbed between the two.", "The transition across r²SCAN's least direct gap, at Γ, is weak: its Kane energy 2|p|²/m is 0.41 eV, as a mean over polarisations (0.62 across c and 0.00 along c). That is summed over the 2 transitions within about 0.03 eV of the lowest. No transition at that point up to 3.0 eV higher has a mean Kane energy of 1 eV.", "Some polarisation reaches 1 per μm at 2.37 eV, and at 2.58 eV all of them do, a spread of 0.20 eV. By axis, it is first reached at 2.37 eV across c and 2.58 eV along c.", "The mean index rises by 0.0958 from 656 to 486 nm, for an Abbe number of 10.3, which doesn't count, since the crystal absorbs at or near those wavelengths.", "Sunlight (AM1.5G) offers 23.2 mA/cm² above the band gap of 1.67 eV, of which a film 500 nm thick on a mirror, with no reflection at its front, absorbs 7.2 by direct transitions. With only the radiative loss of a perfect absorber with that gap, a film's efficiency would be 8.9%. With so indirect a gap a real film also absorbs with a phonon's help, as silicon does, and could be far more efficient. That is as uncertain as the absorption near the edge.", "The shift exceeds the gap that it corrects, so the strength of the absorption near the edge is uncertain.", "The remaining notes are on the crystal's structure and ground state.", "The crystal lies 35 meV per atom above another structure of this formula, one built by analogy with a form of Ag₃VO₄, in space group C2/c.", "Another structure of this formula, a measured one (COD 1007043) in space group P-43n, lies 23 meV per atom below the crystal."]}, "run_times": {"this_property": ["HSE06 single point with band energies (8 atoms, 147 k-points, bands at 4 k-points): 19 s on 16 vCPUs (AMD EPYC).", "r²SCAN single point with independent-particle optics (8 atoms, 245 k-points, 68 bands, k·p interpolation between the k-points): 28 s on 4 vCPUs (AMD EPYC).", "r²SCAN single point with independent-particle optics (8 atoms, 245 k-points, 1 k-point for the optics, 12 empty bands): 14 s on 4 vCPUs (AMD EPYC).", "Together these used 7.9 vCPU-minutes."]}}